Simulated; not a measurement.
{"formula": "Mg2Ag7InSb2", "space_group": "Cmmm", "property": "relaxed structure and formation energy", "method": {"name": "r²SCAN", "program": "dft", "known_error": "On alloys and other crystals with few anions or none in our tests, it missed measured formation enthalpies by 0.05 eV per atom and volumes by 1.5% on average. Its competing phases and elements may have used any of our builds. Put on one zero, their energies agreed within 0.13 meV per atom in nine of ten, but about one magnetic run in fifty ended in another state."}, "notes": ["A learned potential took the relaxation's first steps, and DFT finished it. No distortion of lower symmetry was looked for, except any that an order of spins or orbitals brings, so the crystal may be unstable against one.", "The values with spin–orbit coupling rest on a further run, with no atom moved. All the others leave it out.", "The hull is built from a list of measured and predicted phases of these elements, in the same method. Most of those were relaxed by a learned potential and then loosely by DFT, which in a few left the potential's cell as it was.", "In our tests the cohesive energies of 22 transition metals missed by 0.4 eV per atom on average, and a compound carries its elements' errors in proportion.", "The states at the Fermi level are averaged over about 0.1 eV.", "A label such as Ag1 counts that element's sites, in the structure's order.", "Our list of phases has no other structure of this formula, so none was compared."], "values": {"formation_energy_eV_per_atom": -0.077, "energy_above_hull_meV_per_atom": 101, "cohesive_energy_eV_per_atom": 2.66, "band_gap_eV": 0.0, "states_at_fermi_level_per_eV_per_atom": 0.2, "unenhanced_sommerfeld_coefficient_mJ_per_K2_per_mol_of_atoms": 0.47, "density_g_per_cm3": 8.07, "volume_Å3_per_atom": 19.93, "magnetic_order": "none", "formation_energy_with_spin_orbit_eV_per_atom": -0.077, "band_gap_with_spin_orbit_eV": 0.0, "states_at_fermi_level_with_spin_orbit_per_eV_per_atom": 0.2, "dimensions_of_bonding": 3, "is_polar": false, "nearest_neighbours_Å": {"Mg–Ag": 2.84, "Ag–Ag": 2.85, "Ag–Sb": 2.91, "Ag–In": 2.96}, "neighbours": {"Mg": "6 Ag (2 at 2.84 and 4 at 3.00 Å) and 4 Sb (2 at 2.96 and 2 at 3.04 Å)", "Ag1": "4 In (2 at 2.96 and 2 at 3.04 Å) and 8 Ag at 2.97 Å [cuboctahedron]", "Ag2": "2 Mg at 2.84 Å, 4 Ag (1 at 2.85, 2 at 3.04 and 1 at 3.06 Å) and 2 Sb at 2.91 Å", "Ag3": "6 Ag (2 at 2.96, 2 at 2.97 and 2 at 3.04 Å), 2 In at 2.97 Å, 2 Sb at 2.99 Å and 2 Mg at 3.00 Å [cuboctahedron]", "In": "12 Ag (2 at 2.96, 8 at 2.97 and 2 at 3.04 Å) [cuboctahedron]", "Sb": "6 Ag (2 at 2.91 and 4 at 2.99 Å) and 4 Mg (2 at 2.96 and 2 at 3.04 Å)"}, "lowest_mixture_of_other_formulas": [{"formula": "Ag", "share_of_atoms": 0.389}, {"formula": "Mg3Sb2", "space_group": "Ia-3", "share_of_atoms": 0.278, "formation_energy_eV_per_atom": -0.517, "structure_is_from": "the Materials Project"}, {"formula": "Ag7In", "space_group": "Fm-3m", "share_of_atoms": 0.222, "formation_energy_eV_per_atom": -0.032, "structure_is_from": "Alexandria"}, {"formula": "InSb", "space_group": "F-43m", "share_of_atoms": 0.111, "formation_energy_eV_per_atom": -0.249, "structure_is_from": "the Materials Project"}], "energy_above_that_mixture_meV_per_atom": 101}, "structure": {"cell": {"a": 5.917, "b": 6.071, "c": 13.316}, "sites": [["Mg", "4k", 0, 0, 0.3156], ["Ag", "2a", 0, 0, 0], ["Ag", "4h", 0.2411, 0, 0.5], ["Ag", "8m", 0.25, 0.25, 0.1559], ["In", "2b", 0.5, 0, 0], ["Sb", "4l", 0, 0.5, 0.3146]], "relaxed_in": "r²SCAN", "before_relaxation": {"source": "a calculated one from the Alexandria database", "space_group": "Cmmm", "cell": {"a": 6, "b": 6.144, "c": 13.336}, "sites": [["Mg", "4k", 0, 0, 0.315], ["Ag", "2a", 0, 0, 0], ["Ag", "4h", 0.2405, 0, 0.5], ["Ag", "8m", 0.25, 0.25, 0.1576], ["In", "2b", 0.5, 0, 0], ["Sb", "4l", 0, 0.5, 0.315]]}}, "notes_on_the_results": {"notes": ["The formation energy is relative to hcp Mg, fcc Ag, tetragonal In and rhombohedral Sb.", "The Mg₃Sb₂ in the mixture lies 21 meV per atom below its usual form, which is in space group P-3m1 (COD 1539534).", "No lower state came from starting with parallel or opposed spins."]}, "run_times": {"relaxation_and_ground_state": ["The learned potential PET-MAD, first guess at the structure, which DFT may not use (12 atoms): 10 s on 4 vCPUs (Intel Xeon).", "r²SCAN single point, 6 runs (12 atoms): from 12 s (144 k-points, light settings) to 60 s (144 k-points, spin-polarised, light settings) on 4 vCPUs, summing to 2.9 min.", "r²SCAN single point, 6 runs: from 12 s (12 atoms, 432 k-points) to 32 s (24 atoms, 72 k-points, spin-polarised, light settings) on 16 vCPUs, summing to 2.1 min.", "r²SCAN relaxation, 2 runs (12 atoms, 4 steps): 11 s (216 k-points) and 18 s (432 k-points) on 16 vCPUs.", "r²SCAN single point with band energies (12 atoms, 196 k-points, bands at 169 k-points): 18 s on 16 vCPUs (Intel Xeon).", "r²SCAN single point with density of states (12 atoms, 147 k-points, 1,176-point k-mesh for the density of states): 12 s on 16 vCPUs (AMD EPYC).", "r²SCAN+SOC single point with density of states (12 atoms, 147 k-points, 1,176-point k-mesh for the density of states): 51 s on 16 vCPUs (AMD EPYC).", "Together these used 75 vCPU-minutes."]}}